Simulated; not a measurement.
{"formula": "HfTi4Se8", "space_group": "R-3m", "property": "band gap", "method": {"name": "HSE06, without phonons or spin–orbit coupling", "program": "dft", "known_error": "In our tests HSE06 left no gap in two magnets that are measured to have one of about 1 eV or more."}, "notes": ["The calculation keeps the crystal's symmetry, so it could miss a gap that needs orbitals or charges to order, or atoms to pair.", "The remaining notes are on the crystal's structure and ground state.", "Without a U, r²SCAN can turn an insulating sulfide or selenide with moments into a metal, as r²SCAN did GaV₄S₈ in our tests, though most such metals had no gap in HSE06 either.", "r²SCAN can give a metal moments that are too large, or that the real one lacks, and can choose the wrong order."], "caution": "Some of these results are doubtful; see the notes after them.", "values": {"band_gap_eV": 0.0, "sizes_of_the_largest_moments_within_atomic_spheres_μB": {"Ti": 0.73}}, "structure": {"cell": {"a": 7.276, "c": 18.519}, "sites": [["Hf", "3a", 0, 0, 0], ["Ti", "3b", 0, 0, 0.5], ["Ti", "9d", 0.5, 0, 0.5], ["Se", "6c", 0, 0, 0.2456], ["Se", "18h", 0.1635, 0.8365, 0.5834]], "relaxed_in": "r²SCAN", "starting_structure": "a calculated one from the Alexandria database"}, "ground_state": {"method": "r²SCAN", "program": "dft", "energy_above_hull_meV_per_atom": 47, "band_gap_eV": 0.0, "band_gap_with_spin_orbit_eV": 0.0, "magnetic_order": "ferrimagnetic"}, "notes_on_the_results": {"notes": ["It isn't counted as a half-metal in HSE06: the majority spin has a gap of 0.76 eV, but the Fermi level lies at or beyond its lower edge.", "HSE06's state is the lower of two that were found with the d or f orbitals filled differently, by 18 meV per atom.", "HSE06's run for the gap ends with other moments than the ground state's: the net moment per formula unit goes from 1.09 to 1.94 μB."]}, "run_times": {"this_property": ["HSE06 single point with band energies (13 atoms, 4×4×4 k-mesh, bands at 5 k-points, spin-polarised): 7.2 min on 16 vCPUs (AMD EPYC).", "PBEsol+U single point, 6 runs (13 atoms, 2×2×2 k-mesh, spin-polarised): 12 to 72 s each on 4 vCPUs (Intel Xeon), summing to 3.0 min.", "PBEsol+U search for the lowest filling of the orbitals (13 atoms, 2×2×2 k-mesh, spin-polarised, light settings): 5.3 min on 4 vCPUs (Intel Xeon).", "HSE06 single point with band energies (13 atoms, 4×4×4 k-mesh, bands at 5 k-points, spin-polarised): 1.7 min on 32 vCPUs (AMD EPYC).", "Together these used 3.4 vCPU-hours."]}}